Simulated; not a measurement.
{"formula": "Rb5Au2OCl", "space_group": "Immm", "property": "orbital make-up of the electronic states", "method": {"name": "r²SCAN+rVV10, with Löwdin's projections of the states", "program": "our DFT code", "known_error": "In our tests on 61 crystals, our DFT code and VASP agreed within 0.05 eV on a centre and 1 point on a share nine times in ten, but another choice of orbitals often changes a share by 10 to 60% of itself, and typically moves a centre by 0.1 eV, or by 0.3 for an early metal's d and 0.7 for a metal's p."}, "notes": ["Our DFT code projects the states on free atoms' orbitals, made orthogonal by Löwdin's method, and our own script averages over energy, so counts and shares are approximate.", "A shell's centre is the mean energy of the middle 80% of its filled states, over all its element's atoms, and its marks are the means around their 10% and 90% points. Its count includes its share of the bonds, so a formally empty shell has one too.", "What a shell has below the lowest energy that is counted, as in the 2s bands of N, O and F, is left out, so its count can be short.", "Energies are from the valence-band top, and states are counted down to −12 eV, or −17 for Rb 4p. A shell may have gaps between its marks, so its centre is a mean and needn't be a level. Weight in a distant band can pull a mark far out, and the centre too.", "The shares of the highest filled and the lowest empty state are means over any states that are degenerate with them. Those within 0.3 eV can differ, since a flatter band nearby can outweigh that state.", "These states are calculated without spin–orbit coupling, which would split Au 5d and Rb 4p."], "caution": "Some of these results are doubtful; see the notes after them.", "values": {"filled_shells": {"Rb 4p": {"electrons_per_atom": 6.0, "centre_eV": -11.9, "lower_mark_eV": -12.3, "upper_mark_eV": -11.1}, "Au 5d": {"electrons_per_atom": 9.9, "centre_eV": -3.36, "lower_mark_eV": -3.4, "upper_mark_eV": -3.3}, "O 2p": {"electrons_per_atom": 5.4, "centre_eV": -0.78, "lower_mark_eV": -1.0, "upper_mark_eV": -0.3}, "Cl 3p": {"electrons_per_atom": 5.8, "centre_eV": -4.11, "lower_mark_eV": -4.2, "upper_mark_eV": -4.0}}, "shares_within_0.3_eV_of_the_valence_band_top_percent": {"O 2p": 91, "the rest": 9}, "shares_within_0.3_eV_of_the_conduction_band_bottom_percent": {"O 2p": 2, "the rest": 97}, "shares_of_the_highest_filled_state_percent": {"O 2p": 92, "the rest": 8}, "shares_of_the_lowest_empty_state_percent": {"the rest": 100}}, "structure": {"cell": {"a": 5.257, "b": 7.44, "c": 16.371}, "sites": [["Rb", "2a", 0, 0, 0], ["Rb", "8l", 0, 0.2482, 0.3827], ["Au", "4i", 0, 0, 0.2064], ["O", "2b", 0, 0.5, 0.5], ["Cl", "2d", 0.5, 0, 0.5]], "relaxed_in": "r²SCAN+rVV10", "starting_structure": "a calculated one from the Alexandria database"}, "ground_state": {"method": "r²SCAN+rVV10", "program": "our DFT code", "energy_above_hull_meV_per_atom": 84, "magnetic_order": "none"}, "notes_on_the_results": {"notes": ["The highest energy at which Rb 4p holds most of the states is −10.46 eV, and the next band begins 6.15 eV above that.", "The rest of the states lies in shells that aren't named, such as most elements' outer s, or in no orbital, as between the atoms. At the conduction-band bottom it is so large that the named shells are a poor description. Most metals' empty p shells aren't projected on, so their neighbours' counts and shares take in part of that weight.", "The remaining notes are on the crystal's structure and ground state.", "In our tests on compounds of Rh, Ir, Pd, Pt or Au with oxygen or a halogen, so narrow a gap in r²SCAN+rVV10 was typically 45 to 65% narrower than HSE06's, which may itself be too wide."]}, "run_times": {"this_property": ["Our DFT code, r²SCAN+rVV10 single point with density of states (9 atoms, 5×5×5 k-mesh, 11×11×11 k-mesh for the density of states): 34 s on 16 vCPUs (Intel Xeon)."]}}